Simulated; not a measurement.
{"formula": "K3Cd2SbO6", "space_group": "C2/m", "property": "self-trapping of a carrier as a small polaron", "of": {"carrier": "electron"}, "method": {"name": "r²SCAN supercell at one k-point, searched from several distortions in PBEsol, with the carrier's self-interaction avoided by taking its energy from an orbital of the distorted, neutral cell and its forces from a run with a twentieth of it, and corrected for the cell's size", "program": "VASP 6.6.1, with our DFT code for the permittivities, and pydefect 0.10.1 for the correction", "known_error": "In 34 cases in oxides and halides, of which only three were free holes, it agreed with measurement on whether a carrier traps itself."}, "notes": ["A starting distortion around a single atom was calculated for K, Sb and Cd, and for no other element.", "Only a few of the crystal's bonds and sites were distorted, so a trap elsewhere isn't ruled out.", "The values leave out spin–orbit coupling.", "The remaining notes are on the crystal's structure and ground state.", "The gap of an oxide of Zn, Cd, In or tetravalent Sn in r²SCAN is often half the real one."], "values": {"trapping_energy_eV": 0.0}, "structure": {"cell": {"a": 5.797, "b": 10.029, "c": 6.353, "beta": 107.64}, "sites": [["K", "2a", 0, 0, 0], ["K", "4g", 0, 0.324, 0], ["Cd", "4h", 0, 0.1659, 0.5], ["Sb", "2d", 0, 0.5, 0.5], ["O", "4i", 0.2735, 0, 0.6895], ["O", "8j", 0.2084, 0.3542, 0.6859]], "relaxed_in": "r²SCAN", "starting_structure": "a calculated one from the Alexandria database"}, "ground_state": {"method": "r²SCAN", "program": "our DFT code", "energy_above_hull_meV_per_atom": 0, "magnetic_order": "none"}, "notes_on_the_results": {"notes": ["The supercell has 60 atoms, and its images lie 9.8 Å apart. In that cell, at one mean-value k-point, away from Γ, VASP relaxed five starting distortions with PBEsol, and then with r²SCAN the lowest that stayed localised and the likeliest that didn't. In r²SCAN, at that k-point, the undistorted cell's lowest empty orbital is 41% on O, 27% on K, 21% on Cd and 11% on Sb, counting only what lies within spheres about the atoms, which would miss much of it if it is s-like.", "No self-trapped electron was found. Held on a single Sb (one with 6 O neighbours), it costs 0.53 eV more than a free electron at the conduction-band bottom, and is on the verge of spreading out. So the trapping energy is given as 0. A large polaron, wider than the cell, isn't ruled out."]}, "run_times": {"this_property": ["Our DFT code, r²SCAN single point (12 atoms, 60 k-points): 20 s on 4 vCPUs (Intel Xeon Platinum 8259CL).", "Our DFT code, r²SCAN DFPT Γ-point phonons, permittivity and Born charges with their ground state (12 atoms, 100 k-points, further k-points of its own for the field's response): 39 s on 16 vCPUs (Intel Xeon).", "pydefect, finite-size charge corrections, 3 runs: 2 to 4 s each on 4 vCPUs (AMD EPYC), summing to 9 s."]}}